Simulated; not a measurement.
{"formula": "Ag2GeTeS2", "space_group": "Imm2", "property": "point defect", "of": {"defect": "Te vacancy"}, "method": {"name": "DD-RSH-CAM supercell at one k-point, with the atoms held where r²SCAN+rVV10 left them after a search in PBEsol, and corrected for its size", "program": "VASP 6.6.1, with our DFT code for the band gap and the permittivities, our DFT code for the step to the valence-band top, and pydefect 0.10.1 for the correction", "known_error": "Seven anion vacancies' levels were 0.2 eV from measured ones on average. Any check of this hybrid's levels against measurement, here or in the notes, used r²SCAN's step from the supercell's highest filled level to the valence-band top. None was repeated with the hybrid's own step, which is used here. That step is calculated in our DFT code, and is taken to be the same in VASP."}, "notes": ["Those differ slightly, which adds to the error of any difference between the runs, and can by itself fail a check.", "Charges from +2 to −2 were calculated, in a supercell of 48 atoms whose images lie 10.2 Å apart. There, at one mean-value k-point, away from Γ, VASP relaxed twelve defect structures with PBEsol, and then, with r²SCAN+rVV10, the best at each charge that the defect held. A relaxation stops, often at its first step in the second functional, once it is predicted to gain under 4 meV more in the first or 8 meV in the second, and that gain is counted. One that runs out of steps may have up to 50 meV left. The size correction (after Kumagai and Oba) uses a static permittivity of 9.9 to 12.3 by axis, from our DFT code's perturbation theory with r²SCAN. That functional gives this crystal a direct gap of only 0.42 eV, so the permittivity is a rough one, from a coarse k-mesh that avoids the points of high symmetry.", "The remaining notes are on the crystal's structure and ground state.", "r²SCAN+rVV10 puts Cu's and Ag's filled d levels too high, so such a compound's gap is typically 0.6 to 1.1 eV too narrow, and can close."], "caution": "Some of these results are doubtful; see the notes after them.", "structure": {"cell": {"a": 4.113, "b": 11.938, "c": 6.065}, "sites": [["Ag", "4d", 0, 0.3204, 0], ["Ge", "2a", 0, 0, 0.0779], ["Te", "2b", 0, 0.5, 0.3006], ["S", "4d", 0, 0.1577, 0.2643]], "relaxed_in": "r²SCAN+rVV10", "starting_structure": "a calculated one, made by putting other elements into a structure from the Materials Project or the Crystallography Open Database and relaxing it with the learned potential PET-OMat"}, "values": {"host_band_gap_eV": 1.26, "stable_charges": null, "transition_levels": [{"charges": "+2/0", "above_valence_band_eV": null, "below_conduction_band_eV": null}, {"charges": "0/-1", "above_valence_band_eV": null, "below_conduction_band_eV": null}, {"charges": "-1/-2", "above_valence_band_eV": 1.14, "below_conduction_band_eV": 0.13}]}, "ground_state": {"method": "r²SCAN+rVV10", "program": "our DFT code", "energy_above_hull_meV_per_atom": 37, "magnetic_order": "none"}, "notes_on_the_results": {"notes": ["VASP then ran DD-RSH-CAM on five of the defect's structures and on the perfect cell, with the atoms held. Those are the states that were stable in r²SCAN or might become so, and the hybrid hasn't tested any other charge. The valence-band top is the perfect cell's highest level, moved by DD-RSH-CAM's own step from its k-point to the true top, and the gap of 1.3 eV is DD-RSH-CAM's by our DFT code. These values leave out spin–orbit coupling, which hardly changes the ground state's gap. The step from the perfect cell's highest filled level to the valence-band top is 0.41 eV, by two DD-RSH-CAM runs in our DFT code on r²SCAN+rVV10's structures: the perfect supercell at its one k-point, and the crystal's own cell on a k-mesh. Having only one k-point shifts that level, usually downwards through the exact exchange, and counting the step from it cancels that error. DD-RSH-CAM's share of exact exchange falls from 100% at short range to 11% at long range, which is the inverse of the crystal's electronic permittivity, and is half way between at 0.4 Å.", "The level (−1/−2) lies 1.14 eV above the valence-band top and 0.13 eV below the conduction-band bottom.", "At a charge of +2, its 2 nearest Ge (at first 2.66 Å away) move about 0.65 Å outwards, and its 2 nearest Ag (at first 2.81 Å away) move about 0.45 Å outwards. At a charge of 0, its 2 nearest Ge (at first 2.66 Å away) move about 0.35 Å inwards, and its 2 nearest Ag (at first 2.81 Å away) move about 0.5 Å outwards. At a charge of −1, with one unpaired electron and 74% of the atoms' spin on two Ge, two Te and four S, its 2 nearest Ge (at first 2.66 Å away) move about 0.45 Å inwards, and its 2 nearest Ag (at first 2.81 Å away) move about 0.55 Å outwards. At a charge of −2, its 2 nearest Ge (at first 2.66 Å away) move about 0.55 Å inwards, and its 2 nearest Ag (at first 2.81 Å away) move about 0.55 Å outwards.", "That near the conduction-band bottom, and at so high a charge, (−1/−2) may not lie in the gap at all, given the error of the correction for the cell's size.", "The study in r²SCAN has these doubts, which the hybrid hasn't tested. With the Fermi level at the valence-band top, S on Te's site and a distant vacancy of S together cost 0.6 eV less, so there this vacancy may turn into such a pair.", "Separate calculations, on this crystal or similar ones, suggest that, at a charge of 0, the vacancy may have a lower structure than this search found, in which an atom of another element has left its own site for the empty one. So the values that this is estimated to change most aren't given, and others may be off by some tenths of an eV. The other values and notes are for the structures that were found, which may persist behind a barrier that wasn't calculated."]}, "run_times": {"this_property": ["Our DFT code, r²SCAN DFPT permittivity and Born charges with their ground state (6 atoms, 240 k-points, further k-points of its own for the field's response): 43 s on 16 vCPUs (AMD EPYC).", "Our DFT code, RPA@r²SCAN dielectric matrix at one q-point with its ground state (6 atoms, 9 k-points, 1,337 empty bands, 150 eV screening cutoff): 44 s on 16 vCPUs (AMD EPYC).", "Our DFT code, DD-RSH-CAM single point (6 atoms, 135 k-points): 61 s on 16 vCPUs (AMD EPYC).", "Our DFT code, DD-RSH-CAM's screened stand-in single point with band energies (6 atoms, 135 k-points, bands at 1 k-point): 77 s on 16 vCPUs (AMD EPYC).", "Our DFT code, r²SCAN single point, 2 runs (6 atoms): 9 s (64 k-points) and 15 s (240 k-points) on 4 vCPUs (AMD EPYC).", "Our DFT code, r²SCAN single point with band energies, 2 runs (6 atoms, 144 k-points): 9 s (bands at 4 k-points) and 29 s (bands at 162 k-points) on 4 vCPUs (AMD EPYC).", "Our DFT code, HSE06 single point with band energies (6 atoms, 135 k-points, bands at 1 k-point): 70 s on 16 vCPUs (AMD EPYC).", "Our DFT code, HSE06 single point (6 atoms, 135 k-points): 60 s on 16 vCPUs (AMD EPYC).", "Our DFT code, r²SCAN single point with band energies (6 atoms, 135 k-points, bands at 4 k-points): 11 s on 4 vCPUs (Intel Xeon 6975P-C).", "Our DFT code, r²SCAN DFPT permittivity and Born charges with their ground state (6 atoms, 48 k-points): 1.7 min on 4 vCPUs (AMD EPYC).", "Our DFT code, r²SCAN DFPT Γ-point phonons with their ground state (6 atoms, 48 k-points): 5.9 min on 4 vCPUs (AMD EPYC 9R45).", "pydefect, finite-size charge corrections, 17 runs: 2 to 3 s each on 4 vCPUs, summing to 42 s.", "Our DFT code, DD-RSH-CAM single point of the perfect supercell for the step to the valence-band top (48 atoms, 1 k-point): 17 s on 16 vCPUs (Intel Xeon).", "Our DFT code, DD-RSH-CAM single point with band edges for the step to the valence-band top (6 atoms, 175 k-points): 16 s on 16 vCPUs (Intel Xeon).", "Its runs, timed or not, include those on the perfect crystal, and the semilocal search for the defect's structures."]}}